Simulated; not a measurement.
{"formula": "C6H5Ag2ClO5S", "space_group": "P2_1/c", "property": "spin–orbit splittings at the band edges", "method": {"name": "r²SCAN with spin–orbit coupling", "program": "dft", "known_error": "In our tests on 11 semiconductors with no atom heavier than tellurium, r²SCAN's split-off energies were typically 5% under the measured ones (in Carrier and Wei, arXiv:cond-mat/0403409), while its gaps are usually too narrow, and its spin splittings have had only one test against measurement (Sakano et al., arXiv:1205.3005)."}, "notes": ["The bands, and so the gap, were made self-consistent with spin–orbit coupling, with no atom moved.", "The crystal has an inversion, which with time reversal keeps every level twofold, so no band's spins are split.", "Coordinates of k are in the reciprocal axes of the conventional cell.", "The remaining notes are on the crystal's structure and ground state.", "r²SCAN+rVV10 puts Cu's and Ag's filled d levels too high, so such a compound's gap is typically 0.6 to 1.1 eV too narrow, and can close."], "values": {"r²SCAN_gap_without_the_coupling_eV": 2.83, "r²SCAN_gap_with_the_coupling_eV": 2.82, "valence_top_at": "Γ", "conduction_bottom_at": "zone-boundary point k = (0.5, 0, 0)", "valence_spin_splitting_meV": 0, "valence_spin_splitting_coefficient_α_eV_Å": 0, "conduction_spin_splitting_meV": 0, "conduction_spin_splitting_coefficient_α_eV_Å": 0}, "structure": {"cell": {"a": 9.465, "b": 10.874, "c": 9.112, "beta": 100.55}, "sites": [["Ag", "4e", 0.0619, 0.1379, 0.4504], ["Ag", "4e", 0.2568, 0.6166, 0.881], ["H", "4e", -0.0051, 0.1974, 0.1461], ["H", "4e", 0.1358, 0.6608, 0.6115], ["H", "4e", 0.3749, 0.0401, 0.0283], ["H", "4e", 0.4637, 0.7174, 0.3677], ["H", "4e", 0.4528, 0.1553, 0.6107], ["C", "4e", 0.0218, 0.6402, 0.5831], ["C", "4e", 0.0435, 0.0812, 0.8083], ["C", "4e", 0.0524, 0.1632, 0.0614], ["C", "4e", 0.189, 0.0466, 0.8538], ["C", "4e", 0.1961, 0.1272, 0.1001], ["C", "4e", 0.2642, 0.0691, 0.9976], ["O", "4e", 0.0303, 0.5591, 0.8264], ["O", "4e", 0.1983, 0.6361, 0.1702], ["O", "4e", 0.291, 0.0615, 0.6075], ["O", "4e", 0.4238, 0.559, 0.3127], ["O", "4e", 0.4679, 0.7023, 0.9167], ["S", "4e", 0.2826, 0.5275, 0.2287], ["Cl", "4e", 0.2888, 0.1534, 0.2808]], "relaxed_in": "r²SCAN+rVV10", "starting_structure": "a measured one from the Crystallography Open Database"}, "ground_state": {"method": "r²SCAN+rVV10", "program": "dft", "energy_above_hull_meV_per_atom": 281, "magnetic_order": "none"}, "notes_on_the_results": {"notes": ["Without the coupling, neither edge is a threefold level that lies clear of the other bands, so no split-off energy is given.", "The remaining notes are on the crystal's structure and ground state.", "Its volume ends 7% smaller than in the measured structure from which it began. The calculation leaves out thermal and zero-point expansion."]}, "run_times": {"this_property": ["r²SCAN single point, 2 runs (80 atoms): 15 s (12 k-points) and 39 s (48 k-points) on 16 vCPUs (Intel Xeon).", "r²SCAN single point with band energies, 2 runs (80 atoms, 12 k-points): 12 s (bands at 11 k-points) and 54 s (bands at 55 k-points) on 16 vCPUs.", "r²SCAN+SOC single point with band energies (80 atoms, 12 k-points, with a search for the band edges over many further k-points): 47 s on 16 vCPUs (AMD EPYC).", "Together these used 45 vCPU-minutes."]}}